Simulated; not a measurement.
{"what": "Modifying a surface, as before an etch: added S, on bare Ir(100)", "coverage": "1 S atom in the cell, which is 0.9 per nm², or 1/16 for each (1×1) cell of the unreconstructed face", "series": "The coverage changes, through 1, 4, 8, 12 and 16 in the cell.", "method": "Plane-wave PAW DFT in our DFT code, with a smooth cutoff centred on 570 eV, a Γ-centred 3×3 mesh, a dipole correction, and Gaussian smearing of 0.2 eV, extrapolated to zero. Slabs and gases were relaxed in r²SCAN+rVV10. RPBE and rev-vdW-DF2 are single points on the r²SCAN+rVV10 structures and lattice, and of those only rev-vdW-DF2 has dispersion. The cell keeps the untreated lattice, so a modified layer can be strained. Energies have no zero-point, thermal or spin–orbit terms, and none is a barrier. Each slab's energy had a search for lower electronic states, spin-polarised ones included. Each gas is the lowest of a few shapes, in each functional's own lowest spin, which needn't be the measured ground state.", "starting_surface": "Ir₈₀, over 117.6 Å². The slab was cut from the bulk crystal, with 5 atomic layers. The lowest 2 are held at the bulk's places. It lacks any reconstruction that needs a larger cell or another number of atoms, which the real clean face can have.", "search": "Basin hopping with short anneals, on the learned potentials PET-MAD-XS and PET-MAD-S (1.6), which have no spin, tried 5,514 structures, with the added atoms on the surface, in its bonds and beneath it. The lowest structures with other added elements were also tried here, first on a learned potential. The surface's own atoms could move, but none was added or lost. A structure didn't count if a molecule had come off, if two like added atoms had bonded, if one lay among the held atoms, or if it stood over 6 Å above the starting top. DFT calculated 3 of them and relaxed 2, with PET-MAD-S choosing the optimiser's steps. DFT ranked them without spin, apart from the few that had a search for lower states. The lowest in this cell needn't be the real surface's form, nor one that it can reach.", "known_errors": "This kind's check against measurements passed for structures, and missed for energies and levels. In r²SCAN+rVV10, 25 bond lengths of adatoms on metals, Si and Ge were off by a mean 1.3% (0.03 Å), and the commonest site was right in all 30 layers, though for I on Ni(100) the lowest structure was a rebuilt one, and not the measured overlayer. It overbound H, O, Cl and I on metals by a mean 12% of the bond to the free atom (0.41 eV in 14 cases, against a mark of 8%), and by 28% in the four with a halogen. On those 14, rev-vdW-DF2 erred by 12% and RPBE by 5%. They take the lowest calculated coverage, which can be below the measured one. In r²SCAN+rVV10, eight changes of a work function, ionisation energy or electron affinity were off by a mean 38% (0.51 eV, against a mark of 25%), and 11 of 12 measured signs were right. The largest error was 87% (2.6 eV), for O on diamond, where the search found a rebuilt layer that the real surface needn't have. Against nine measured enthalpies of reactions among main-group gases, the bare electronic energies were off by a mean 2% (0.16 eV) in r²SCAN+rVV10, 8% in RPBE, 5% in rev-vdW-DF2 and 2% in HSE06. Against four of tungsten's fluorides, which also lack spin–orbit coupling, r²SCAN+rVV10 overbound by a mean 7% (0.9 eV). Removal energies haven't been checked against measurements, and aren't etch rates. They can jump by several eV between coverages, with how well the hole heals. Of about 1,600 whose remaining atoms another calculation also reached, a fifth were over 10% lower with the rest in its lowest known form. RPBE's removal energies can be far below the others'. In one test each on Si, TiN and HfO₂, relaxing the slabs in RPBE at its own volume raised them by 1, 5 and 19% (up to 0.65 eV), which closed under a fifth of that difference. A second search, twice as hard and from another seed, ended over 0.05 eV a cell above or below the first in 3 of 78 plain overlayers, and in 33 of 76 rebuilt layers. Those 33 differed by a median 3% of the mean reaction energy (0.04 eV), and four by over 10%. On the same structures and one k-point, VASP differed from our DFT code by a mean 0.7% in both 173 reaction energies (0.01 eV) and 100 removal energies (0.03 eV).", "lowest_structure_in_r²SCAN+rVV10": "The added atoms lie on the surface, and break none of its back bonds.", "reaction_energies_eV (negative is downhill)": [{"reaction": "1/2 S₂(g) → S(surface)", "mean_from_the_starting_surface": {"r²SCAN+rVV10": -3.82, "RPBE": -3.01, "rev-vdW-DF2": -3.54}, "methods_on_its_sign": "they agree"}, {"reaction": "S(g) → S(surface)", "mean_from_the_starting_surface": {"r²SCAN+rVV10": -6.25, "RPBE": -5.36, "rev-vdW-DF2": -6.0}, "methods_on_its_sign": "they agree"}, {"reaction": "H₂S(g) → S(surface) + H₂(g)", "mean_from_the_starting_surface": {"r²SCAN+rVV10": -3.0, "RPBE": -2.25, "rev-vdW-DF2": -2.77}, "methods_on_its_sign": "they agree"}], "taking_off_an_atom": {"about": "The energy to take one atom of the surface into the gas, alone or with ligands from within 5 Å. PET-MAD-S ranked up to 12 unlike atoms that have enough within that reach, mostly with only their own and the nearest others, and DFT relaxed what the easiest of those left behind. That had no further search, so each value is an upper bound on its reaction's energy in this cell. A lone atom was taken from a modified site. Bonds and moves are net changes, since a like atom can drop into the hole. Only these products were tried.", "from_this_surface": [{"leaves_as": "Ir(g)", "its_unpaired_electrons_in_r²SCAN+rVV10": 3, "energy_eV": {"r²SCAN+rVV10": 8.34, "RPBE": 7.05, "rev-vdW-DF2": 8.42}, "methods_on_the_sign": "they agree", "bonds_cut": {"Ir–Ir": 8, "Ir–S": 1}, "atoms_tried": 1, "largest_move_of_the_rest_Å": 0.12}], "from_the_starting_surface": [{"leaves_as": "Ir(g)", "its_unpaired_electrons_in_r²SCAN+rVV10": 3, "energy_eV": {"r²SCAN+rVV10": 8.32, "RPBE": 7.08, "rev-vdW-DF2": 8.44}, "methods_on_the_sign": "they agree", "bonds_cut": {"Ir–Ir": 8}, "atoms_tried": 1, "largest_move_of_the_rest_Å": 0.06}]}, "the_modified_layer": {"about": "All in r²SCAN+rVV10, as means over each group. For the surface's own atoms, two numbers are the values before and after the modification. Bonds are judged by distance. A back bond joins two of the starting surface's atoms, other than H and terminal groups, and counts as broken once it's 25% longer or another atom has gone into it. ICOHP (more negative for a stronger covalent bond, and not a bond energy) and the bond order ICOBI come from our DFT code's own, still provisional projection, and compare only between bonds of the same elements. Bader's charges are left out where their basins are in doubt. Löwdin's depend on the projection, and show only trends.", "added_atoms": [{"atoms": "1 S, bonded to 4 Ir", "height_over_those_Å": 1.41, "Bader_charge_e": -0.33, "Löwdin_charge_e": -0.14, "S–Ir": {"length_Å": 2.395, "ICOHP_eV": -2.69, "ICOBI": 0.42}}], "lowest_and_highest_added_atom_over_the_starting_top_Å": [1.45, 1.45], "mean_distance_to_the_nearest_like_added_atom_Å": {"S": 10.84}, "the_surface's_atoms": [{"atoms": "4 Ir, bonded to 1 S of the added atoms", "rise_Å": 0.05, "Bader_charge_e": [-0.06, 0.03], "change_of_Löwdin_charge_e": 0.06, "back_bonds_an_atom": {"before": 8.0, "kept": 8.0}, "kept_back_bonds": {"to": "Ir", "length_Å": [2.673, 2.697], "ICOHP_eV": [-1.62, -1.47], "ICOBI": [0.297, 0.264]}}], "broken_back_bonds_in_the_cell": 0}, "levels_eV": {"work_function_before_and_after": {"r²SCAN+rVV10": [5.73, 5.64], "RPBE": [5.4, 5.32], "rev-vdW-DF2": [5.8, 5.7]}, "its_change": {"r²SCAN+rVV10": -0.09, "RPBE": -0.08, "rev-vdW-DF2": -0.1}}, "other_structures": {"others_that_r²SCAN+rVV10_relaxed_to_within_0.01_to_0.2_eV_a_cell": 0, "some_with_other_sites_or_bonds (which needn't be the next lowest)": [{"r²SCAN+rVV10_energy_above_this_one_eV_a_cell": 0.7, "added_atoms": "1 S bonded to 4 Ir. Broken bonds of the surface's own: 8. New ones: 6."}]}, "structure": {"about": "Relaxed in r²SCAN+rVV10, in Cartesian Å, and without its 32 deepest atoms.", "cell": [[10.844, 0.0, 0.0], [0.0, 10.844, 0.0], [0.0, 0.0, 27.0]], "added": ["S 2.71 2.71 11.03"], "others": ["Ir 1.34 1.34 9.63", "Ir 1.34 4.08 9.63", "Ir 4.08 1.34 9.63", "Ir 4.08 4.08 9.63", "Ir 6.78 6.78 9.58", "Ir 6.78 9.49 9.58", "Ir 9.49 6.78 9.58", "Ir 9.49 9.49 9.58", "Ir 6.79 1.35 9.58", "Ir 6.79 4.07 9.58", "Ir 9.48 1.35 9.58", "Ir 9.48 4.07 9.58", "Ir 1.35 6.79 9.58", "Ir 1.35 9.48 9.58", "Ir 4.07 6.79 9.58", "Ir 4.07 9.48 9.58", "Ir 5.42 2.71 7.78", "Ir 10.84 2.71 7.78", "Ir 2.71 5.42 7.78", "Ir 2.71 10.84 7.78", "Ir 5.42 5.42 7.78", "Ir 5.42 10.84 7.78", "Ir 10.84 5.42 7.78", "Ir 10.84 10.84 7.78", "Ir 2.71 8.13 7.78", "Ir 8.13 2.71 7.78", "Ir 5.43 8.13 7.77", "Ir 8.13 5.43 7.77", "Ir 8.13 10.84 7.77", "Ir 10.84 8.13 7.77", "Ir 8.13 8.13 7.77", "Ir 2.71 2.71 7.75", "Ir 4.07 6.77 5.84", "Ir 4.07 9.49 5.84", "Ir 6.77 4.07 5.84", "Ir 6.77 1.36 5.84", "Ir 9.49 4.07 5.84", "Ir 9.49 1.36 5.84", "Ir 1.36 6.77 5.84", "Ir 1.36 9.49 5.84", "Ir 4.07 4.07 5.83", "Ir 4.07 1.36 5.83", "Ir 1.36 4.07 5.83", "Ir 1.36 1.36 5.83", "Ir 6.78 6.78 5.82", "Ir 6.78 9.48 5.82", "Ir 9.48 6.78 5.82", "Ir 9.48 9.48 5.82"]}, "run_times": ["r²SCAN+rVV10 relaxation of the starting surface in our DFT code, with other functionals' single points (80 atoms): 6,289 s on 16 vCPUs (Intel Xeon).", "r²SCAN+rVV10 relaxations of a gas in our DFT code, with other functionals' single points, 5 runs (1 to 3 atoms): 29 to 1,211 s each on 8 vCPUs (AMD EPYC).", "relaxations with the treatment undone, on the learned potential PET-MAD-S (1.6): 24 s on 32 vCPUs (AMD EPYC).", "r²SCAN+rVV10 relaxations of the surfaces that products leave behind, in our DFT code, with other functionals' single points, 2 runs (79 to 80 atoms): 1,375 to 1,407 s each on 32 vCPUs (Intel Xeon).", "basin hopping on the learned potentials PET-MAD-XS and PET-MAD-S (1.6), 2 runs (81 atoms): 891 to 1,010 s each on 16 vCPUs (AMD EPYC).", "r²SCAN+rVV10 relaxations of a coverage's candidates in our DFT code, with other functionals' single points (81 atoms): 9,014 s on 32 vCPUs (Intel Xeon).", "relaxations with a learned potential, and not DFT (81 atoms): 1 s on one shared H100."]}